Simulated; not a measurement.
{"material": "amorphous SiO₂/largely crystalline HfO₂ with an oxide layer of 50% La and 50% Zr", "family": "dipole layers between amorphous silica and largely crystalline hafnia", "design": {"dopant": "Zr", "codopant": "La", "share": 50}, "added_cations_1e14_per_cm2": {"La": 3.63, "Zr": 3.63}, "method": "Learned potentials made this structure. NEP89 quenched the two films, and PET-MAD relaxed them, and then, with every mass set to 25 u, melted the middle of the stack at 5000 K, held it at 3200 K for 4.5 ps, cooled it to 1400 K in 9 ps and then to 100 K, and relaxed it. r²SCAN at 500 eV (PAW, Γ point, dipole correction) then relaxed it for up to 12 steps, towards 0.12 eV/Å. Atoms tagged 0 stayed where the potentials put them, and those tagged 2 moved as one body. The undoped stacks' and crystalline oxides' values were calculated beforehand in the DFT code, with the same PAW files. A threshold shift is the vacuum step of a blank, which is the same stack with a layer of HfO₂, less this stack's.", "check_against_measurements": "This method missed its check: for six elements, differences between mean shifts were 0.32 V off, where 0.25 was allowed and predicting no change gives 0.44. That supports a large change's direction, and not its size. The other quantities are unchecked. No measured shift was compared for Zr.", "limits": "There is no silicon channel, gate metal or fixed charge, and the layer was put at the interface by hand. The potentials have no explicit long-range electrostatics. PET-MAD's energies favour large dipoles more than r²SCAN's do, so it probably exaggerates differences between layers. The slab's free faces can set its gap. The melt's height is fixed by an assumed volume for each oxide, which the added thickness mostly repeats.", "note": "This is one small glass. Its step scatters from glass to glass by 0.6 to 1.2 V, depending on the layer, so only the mean of many is a prediction. A state's shares are as the DFT code divides it among the atoms, and another division would give other shares.", "zero_of_the_shifts": "The blank only adds HfO₂ to HfO₂, which should shift nothing, yet its vacuum step lies 0.26 ± 0.05 V from that of the stack with no layer, for an unknown cause. So the zero of these shifts is unsure by about that much, and those from the blank were mostly more negative than the measured ones.", "threshold_shift_of_all_cells_V": {"mean": -0.437, "standard_error": 0.067, "cells": 128, "mean_from_the_stack_with_no_layer": -0.173}, "r2SCAN": {"vacuum_step_hafnia_less_silica_eV": -1.796, "slab_gap_eV": 3.87, "highest_filled_state_shares": {"O": 0.92, "Si": 0.01, "Hf": 0.0, "Zr": 0.0, "La": 0.07}, "lowest_empty_state_shares": {"O": 0.44, "Si": 0.0, "Hf": 0.37, "Zr": 0.18, "La": 0.01}, "threshold_shift_V": 0.567, "largest_force_left_eV_per_angstrom": 0.107, "dopants": {"La": {"effective_coordination_number": 5.04, "oxygen_bond_angstrom": 2.406, "share_of_its_oxygens_on_Si": 0.47, "share_of_its_oxygens_on_Hf": 0.35}, "Zr": {"effective_coordination_number": 5.92, "oxygen_bond_angstrom": 2.116, "share_of_its_oxygens_on_Si": 0.19, "share_of_its_oxygens_on_Hf": 0.81}}, "Si_O_Si_bridges": 42, "oxygens_on_one_Si": 12, "O_O_bonds": 0}, "structure_from_the_learned_potentials": {"cell_angstrom": [10.5, 10.5, 29.0], "elements": "O Si O O Si Si O O O O O Si O Si O Si O O Si O O O O Si Si O Si O Si O Si O O O Si Si O O Si O O O Si O Si O Si Si Si O O O Si Si O O O Si O O O O O O O Si O O O O O O O O O Hf Hf O O O O O O O O Hf O O O O O O O Hf O O O O O O Hf Hf O O O O Hf O Hf Hf O O O Hf Hf O O O O Hf O O O Hf O Hf O O O Hf Hf Hf O Hf O Hf O Hf Hf Hf Hf O O Hf Zr La La O O Zr O O Zr O La La O O O O O Zr O O O O", "tags": "1000001100100110001011011011110010101011100100010011000011100010000010102122111222221221122212122111122111111221111212211121222222222211112211111111111111111111111111", "positions_angstrom": [[8.33, 9.398, 9.446], [5.124, 1.172, 6.045], [5.323, 3.706, 8.383], [8.865, 1.651, 5.748], [7.66, 2.62, 6.267], [10.136, 1.412, 6.718], [0.877, 8.507, 12.29], [1.578, 9.772, 10.074], [8.237, 4.099, 6.014], [4.528, 6.225, 8.389], [9.762, 2.547, 12.415], [8.641, 9.618, 7.875], [7.549, 8.554, 5.023], [8.934, 7.599, 17.609], [2.794, 3.267, 12.132], [0.167, 6.698, 8.409], [8.772, 8.165, 7.173], [3.753, 8.69, 8.85], [2.941, 10.054, 9.244], [9.89, 0.076, 7.596], [9.584, 4.226, 9.848], [3.852, 0.503, 10.191], [0.75, 8.021, 7.613], [10.107, 5.345, 10.884], [1.024, 9.936, 11.581], [2.434, 0.303, 7.909], [7.182, 8.712, 10.425], [7.862, 8.081, 11.713], [2.143, 3.814, 10.774], [3.254, 4.355, 9.751], [5.025, 7.752, 8.433], [9.002, 6.321, 5.204], [6.077, 1.842, 10.11], [10.246, 2.674, 7.746], [9.076, 1.312, 11.572], [6.013, 2.256, 8.58], [9.982, 10.477, 11.759], [3.163, 4.462, 6.986], [10.194, 2.81, 9.365], [10.029, 3.926, 14.553], [6.054, 9.794, 10.883], [3.552, 1.296, 5.665], [1.809, 5.321, 6.683], [1.984, 0.384, 12.487], [9.44, 5.14, 6.233], [1.423, 5.681, 8.236], [2.34, 0.419, 6.299], [9.074, 3.782, 13.263], [8.935, 7.883, 5.564], [7.305, 10.165, 7.15], [10.218, 6.737, 9.997], [7.638, 1.068, 12.19], [4.047, 4.688, 8.378], [1.264, 8.144, 6.064], [5.156, 1.198, 7.683], [0.493, 4.634, 5.963], [6.269, 7.748, 9.469], [5.292, 0.682, 10.928], [9.236, 1.679, 10.001], [9.471, 5.82, 7.71], [0.996, 1.225, 5.893], [10.416, 8.448, 5.16], [1.148, 5.014, 11.361], [2.024, 6.709, 5.817], [6.22, 2.295, 5.555], [6.49, 9.203, 6.102], [7.465, 2.416, 7.871], [5.609, 8.139, 6.958], [9.223, 5.152, 12.279], [2.268, 9.375, 5.776], [1.204, 2.736, 9.982], [5.518, 10.246, 5.367], [4.538, 5.02, 23.927], [0.316, 7.068, 14.452], [7.022, 10.269, 22.159], [8.497, 3.269, 23.546], [9.639, 3.175, 19.794], [5.58, 8.522, 20.4], [5.282, 6.811, 18.364], [1.772, 3.266, 22.16], [4.54, 8.518, 23.924], [7.02, 3.27, 22.164], [9.745, 3.278, 21.959], [4.54, 1.519, 23.924], [8.508, 8.192, 16.129], [5.908, 5.02, 22.454], [4.498, 10.271, 21.967], [3.594, 0.042, 14.577], [7.949, 3.636, 18.746], [1.773, 6.766, 22.163], [2.098, 1.514, 23.974], [9.792, 1.521, 23.912], [5.438, 3.13, 18.114], [0.659, 5.016, 22.446], [2.148, 2.697, 14.991], [7.352, 8.52, 23.975], [2.097, 5.014, 23.976], [0.36, 3.025, 18.111], [3.192, 8.895, 19.57], [2.658, 6.779, 18.303], [6.544, 1.557, 13.881], [0.662, 8.515, 22.443], [4.494, 6.771, 21.968], [5.724, 4.91, 20.161], [0.615, 10.404, 18.179], [2.783, 8.838, 16.772], [4.28, 10.294, 16.365], [3.262, 1.378, 19.973], [4.67, 10.257, 19.912], [0.663, 1.515, 22.442], [7.353, 1.518, 23.974], [0.18, 10.291, 14.882], [5.429, 8.556, 16.225], [9.704, 10.198, 19.787], [4.136, 6.999, 19.916], [2.098, 8.517, 23.974], [3.13, 1.292, 17.097], [7.022, 6.769, 22.164], [1.775, 10.267, 22.157], [4.099, 6.94, 16.506], [5.904, 0.832, 15.757], [3.311, 6.86, 14.73], [9.791, 5.022, 23.92], [4.313, 3.314, 19.908], [9.793, 8.518, 23.915], [8.498, 6.767, 23.547], [4.493, 3.274, 21.969], [9.745, 6.77, 21.958], [7.351, 5.019, 23.977], [3.243, 3.265, 23.553], [8.499, 10.268, 23.544], [5.91, 1.518, 22.452], [9.748, 10.27, 21.958], [3.245, 10.265, 23.55], [0.522, 8.72, 20.224], [6.979, 1.768, 18.556], [5.758, 1.618, 20.311], [6.445, 5.14, 18.21], [3.244, 6.765, 23.553], [5.911, 8.52, 22.452], [1.494, 8.514, 18.389], [8.446, 1.341, 19.877], [0.362, 4.788, 20.096], [1.706, 4.98, 18.561], [3.778, 3.355, 16.295], [10.228, 1.686, 15.628], [1.959, 8.829, 14.331], [2.414, 4.927, 16.503], [8.255, 1.007, 17.167], [3.159, 1.774, 13.466], [7.634, 3.247, 13.817], [2.884, 3.367, 18.409], [1.795, 1.572, 18.642], [8.023, 6.31, 17.938], [9.179, 8.537, 13.524], [1.49, 5.264, 14.206], [0.432, 1.507, 20.287], [7.834, 10.461, 14.574], [0.033, 7.241, 17.77], [5.038, 1.197, 12.464], [8.604, 8.954, 18.556], [7.309, 9.845, 16.414], [5.13, 5.106, 16.531], [4.732, 2.749, 14.593], [5.741, 0.037, 18.176], [3.144, 5.102, 20.065]]}, "structure_after_r2SCAN": {"cell_angstrom": [10.5, 10.5, 29.0], "elements": "O Si O O Si Si O O O O O Si O Si O Si O O Si O O O O Si Si O Si O Si O Si O O O Si Si O O Si O O O Si O Si O Si Si Si O O O Si Si O O O Si O O O O O O O Si O O O O O O O O O Hf Hf O O O O O O O O Hf O O O O O O O Hf O O O O O O Hf Hf O O O O Hf O Hf Hf O O O Hf Hf O O O O Hf O O O Hf O Hf O O O Hf Hf Hf O Hf O Hf O Hf Hf Hf Hf O O Hf Zr La La O O Zr O O Zr O La La O O O O O Zr O O O O", "tags": "1000001100100110001011011011110010101011100100010011000011100010000010102122111222221221122212122111122111111221111212211121222222222211112211111111111111111111111111", "positions_angstrom": [[8.353, 9.389, 9.446], [5.124, 1.172, 6.045], [5.323, 3.706, 8.383], [8.865, 1.651, 5.748], [7.66, 2.62, 6.267], [10.136, 1.412, 6.718], [1.012, 8.47, 12.176], [1.601, 9.834, 10.045], [8.237, 4.099, 6.014], [4.528, 6.225, 8.389], [9.892, 2.507, 12.391], [8.641, 9.618, 7.875], [7.549, 8.554, 5.023], [9.301, 7.56, 17.492], [2.833, 3.256, 12.16], [0.167, 6.698, 8.409], [8.772, 8.165, 7.173], [3.753, 8.69, 8.85], [2.974, 10.067, 9.23], [9.89, 0.076, 7.596], [9.64, 4.205, 9.861], [3.92, 0.479, 10.182], [0.75, 8.021, 7.613], [10.166, 5.338, 10.88], [1.107, 9.947, 11.568], [2.434, 0.303, 7.909], [7.236, 8.661, 10.427], [7.952, 8.014, 11.686], [2.193, 3.789, 10.779], [3.298, 4.358, 9.774], [5.025, 7.752, 8.433], [9.002, 6.321, 5.204], [6.134, 1.814, 10.094], [10.246, 2.674, 7.746], [9.188, 1.288, 11.539], [6.013, 2.256, 8.58], [10.069, 10.456, 11.798], [3.163, 4.462, 6.986], [10.258, 2.802, 9.356], [10.296, 3.858, 14.497], [6.121, 9.75, 10.918], [3.552, 1.296, 5.665], [1.809, 5.321, 6.683], [2.082, 0.388, 12.466], [9.44, 5.14, 6.233], [1.423, 5.681, 8.236], [2.34, 0.419, 6.299], [9.27, 3.765, 13.27], [8.935, 7.883, 5.564], [7.305, 10.165, 7.15], [10.241, 6.728, 10.002], [7.726, 1.084, 12.096], [4.047, 4.688, 8.378], [1.264, 8.144, 6.064], [5.156, 1.198, 7.683], [0.493, 4.634, 5.963], [6.276, 7.742, 9.466], [5.371, 0.64, 10.901], [9.336, 1.635, 9.974], [9.471, 5.82, 7.71], [0.996, 1.225, 5.893], [10.416, 8.448, 5.16], [1.211, 5.001, 11.34], [2.024, 6.709, 5.817], [6.22, 2.295, 5.555], [6.49, 9.203, 6.102], [7.465, 2.416, 7.871], [5.609, 8.139, 6.958], [9.309, 5.133, 12.288], [2.268, 9.375, 5.776], [1.272, 2.718, 9.965], [5.518, 10.246, 5.367], [4.998, 4.96, 23.772], [0.69, 6.888, 14.276], [7.482, 10.209, 22.005], [8.957, 3.209, 23.392], [10.073, 3.124, 19.656], [5.987, 8.463, 20.242], [5.625, 6.684, 18.202], [2.232, 3.206, 22.006], [5.0, 8.458, 23.769], [7.479, 3.21, 22.009], [10.204, 3.218, 21.804], [5.0, 1.459, 23.769], [8.799, 8.118, 16.022], [6.367, 4.96, 22.299], [4.957, 10.211, 21.812], [3.789, -0.047, 14.476], [8.375, 3.574, 18.609], [2.232, 6.706, 22.008], [2.558, 1.454, 23.819], [10.252, 1.461, 23.758], [5.848, 3.046, 17.961], [1.119, 4.956, 22.291], [2.482, 2.635, 15.001], [7.812, 8.46, 23.82], [2.557, 4.954, 23.821], [0.801, 3.022, 18.029], [3.639, 8.912, 19.29], [2.997, 6.73, 18.273], [6.756, 1.548, 13.797], [1.122, 8.455, 22.289], [4.954, 6.711, 21.814], [6.186, 4.822, 20.02], [1.02, 10.363, 18.02], [3.108, 8.629, 16.53], [4.553, 10.117, 16.206], [3.695, 1.343, 19.838], [5.1, 10.213, 19.741], [1.122, 1.455, 22.288], [7.813, 1.458, 23.819], [0.513, 9.917, 14.783], [5.774, 8.444, 16.077], [10.151, 10.142, 19.644], [4.539, 6.974, 19.762], [2.558, 8.457, 23.82], [3.617, 1.182, 17.04], [7.481, 6.709, 22.01], [2.235, 10.207, 22.003], [4.415, 6.744, 16.327], [6.166, 0.644, 15.552], [3.715, 6.688, 14.526], [10.25, 4.962, 23.765], [4.742, 3.244, 19.769], [10.252, 8.458, 23.76], [8.958, 6.707, 23.393], [4.952, 3.214, 21.814], [10.205, 6.71, 21.804], [7.81, 4.959, 23.822], [3.703, 3.205, 23.398], [8.958, 10.208, 23.39], [6.369, 1.458, 22.298], [10.208, 10.21, 21.804], [3.704, 10.205, 23.396], [0.975, 8.664, 20.068], [7.418, 1.714, 18.442], [6.208, 1.554, 20.169], [6.866, 5.066, 18.068], [3.704, 6.705, 23.398], [6.37, 8.46, 22.297], [1.867, 8.447, 18.196], [8.905, 1.286, 19.73], [0.79, 4.748, 20.014], [2.124, 4.912, 18.495], [4.23, 3.287, 16.232], [10.366, 1.337, 15.294], [2.336, 8.599, 14.081], [2.944, 4.957, 16.428], [8.604, 0.936, 17.018], [3.345, 1.7, 13.427], [7.846, 3.231, 13.849], [3.305, 3.307, 18.28], [2.211, 1.525, 18.484], [8.413, 6.267, 17.859], [9.445, 8.326, 13.473], [1.831, 5.041, 14.141], [0.882, 1.453, 20.148], [8.276, 10.512, 14.504], [0.397, 7.204, 17.585], [5.167, 1.174, 12.429], [9.022, 8.904, 18.45], [7.591, 9.776, 16.291], [5.596, 4.993, 16.354], [5.034, 2.688, 14.491], [6.197, -0.037, 18.023], [3.589, 5.026, 19.952]]}, "run_times": ["melt and quench of 2 cells with the learned potential PET-MAD, 64 runs (166 atoms): 2,901 to 5,282 s each on 4 vCPUs (AMD EPYC, Intel Xeon).", "r²SCAN relaxation, 128 runs (166 atoms): 140 to 1,942 s each on 16 vCPUs (AMD EPYC, Intel Xeon).", "HSE06 single point, 4 runs (166 atoms): 425 to 568 s each on 16 vCPUs (AMD EPYC)."]}